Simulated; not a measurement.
{"material": "PbTiO₃/KTaO₃ on SrTiO₃(001)", "family": "junctions of perovskite oxides", "design": {"substrate": "SrTiO3", "face": "001", "first": "PbTiO3", "second": "KTaO3"}, "junction": "PbTiO₃/KTaO₃ on SrTiO₃(001)", "structure": "perovskite", "substrate": "SrTiO₃", "face": "(001)", "method": {"program": "dft", "version": "0.2.0 for most permittivities and relaxations of superlattices", "settings": "PAW at 520 eV. Each layer is relaxed in r²SCAN as a strained bulk crystal. Its band edges are those of a dielectric-dependent hybrid, which is PBE0 with its share of exact exchange set once to the inverse of the layer's electronic permittivity in r²SCAN. r²SCAN adds the shifts from a finer k-mesh and from spin–orbit coupling. The potentials at the atoms of an r²SCAN superlattice line up the two layers, whose middles are held while the interfaces relax, and the barriers are the mean of its two interfaces'."}, "check_against_measurements": {"summary": "The barrier for holes was compared with five measured junctions (Schafranek et al., 2011; Treske et al., 2015; Baniecki et al., 2017; Kim et al., 2019; Hoffmann et al., 2026), which are too few for a verdict. Two of the five are photoemission values that their authors think 0.3 and 0.4 eV too small, and two more junctions were left out since laboratories disagree. Its mean error was 0.58 eV in a value, more than the measured values' mean size of 0.34 eV, and 0.43 eV in a change between two junctions, which beats predicting no change (0.73 eV) only through one of the five. Two barriers calculated as 1.1 eV were measured as 0.16 and 0.30 eV, and one calculated as −0.54 eV as 0.15 eV. HSE06, which hadn't been chosen beforehand, did better on the same five, with 0.37 eV in a value and 0.16 eV in a change. The barrier for electrons did worse than predicting no change, with a mean error of 1.2 eV on six junctions, whose values were derived from valence offsets and gaps, or from tunnelling fits that their authors call underestimates (Kim et al., 2017 and 2019; Cho et al., 2021). Alloys and the gaps are unchecked.", "properties": {"barrier for holes": {"bar": "missed, with too few cases, an error in a change of 0.43 eV, against a bar of 0.35 and 0.73 for predicting no change, and an error in a value of 0.58 eV, against a bar of 0.17", "least_change_taken_as_resolved": "0.75 eV"}}, "failed": {"barrier for electrons": "an error in a change of 0.83 eV, against a bar of 0.13 and 0.27 for predicting no change"}}, "warnings": "An alloy is one small ordered cell, the interfaces are undoped, and the atoms don't vibrate. Whether a layer could be grown, or would relax its strain, separate or take another structure, is untested. Each bulk layer keeps a centre of inversion, so a ferroelectric is calculated unpolarised. The superlattice's free planes can polarise. In five junctions with a titanate, barring their moves in the plane changed the r²SCAN line-up by up to 0.05 eV. Relaxed in the DFT code's r²SCAN, eleven alloys' lattice constants lay from 0.1% below to 0.8% above the interpolated ones, so an alloy's strains can be out by that much. Two B cations in equal amounts are in rock-salt order, whose gap may be far from a random alloy's. The layers share an AO plane at one interface and a BO₂ plane at the other, and the barriers are the mean of the two. Those planes leave no charge even where the cations' valences differ, so any electron gas is left out.", "definitions": "The barrier for electrons is the second layer's conduction edge less the first's, and that for holes is the first's valence edge less the second's. Of the four methods, the last is the result, and the only one that the check against measurements speaks of. The substrate only sets the lattice in the plane. Strain is positive under tension, against a lattice that in an alloy is interpolated linearly between calculated ones.", "barriers_from_the_first_layer_into_the_second_eV": {"r²SCAN": {"electrons": 0.126, "holes": 0.745}, "HSE06": {"electrons": -0.037, "holes": 1.057}, "dielectric-dependent hybrid": {"electrons": 0.241, "holes": 1.317}, "that hybrid with spin–orbit coupling": {"electrons": 0.133, "holes": 1.311}}, "calculated_alignment": "straddling (type I)", "layers": [{"material": "PbTiO₃", "is_an_ordered_model_of_an_alloy": false, "strains_along_the_cell_vectors_in_the_plane_percent": [-0.72, -0.72], "principal_strains_in_the_plane_percent": [-0.72, -0.72], "strain_along_the_growth_percent": 0.75, "mean_bonds_A": {"Ti–O": 1.966}, "mean_B_O_B_angles_degrees": {"in the plane": 171.3, "across the plane": 179.8}, "electronic_permittivity_r2scan": 7.59, "share_of_exact_exchange": 0.132, "orbitals_of_the_edges_r2scan": {"valence": {"O 2p": 0.729, "Pb 6s": 0.269}, "conduction": {"Ti 3d": 0.999}}, "gap_eV": {"r²SCAN": 1.809, "HSE06": 2.621, "dielectric-dependent hybrid": 2.442, "that hybrid with spin–orbit coupling": 2.41}, "structure_before_relaxing_A": {"symbols": ["O", "O", "O", "O", "O", "O", "O", "O", "O", "O", "O", "O", "Ti", "Ti", "Ti", "Ti", "Pb", "Pb", "Pb", "Pb"], "cell": [[5.524, 0.0, 0.0], [0.0, 5.524, 0.0], [0.0, 0.0, 7.903139]], "positions": [[1.2429, 1.5191, -0.197571], [4.0049, 1.2429, 0.197571], [1.5191, 4.2811, -0.197571], [4.2811, 4.0049, 0.197571], [0.276211, 0.0, 1.975785], [2.485789, 2.762, 1.975785], [1.5191, 1.2429, 4.14914], [4.2811, 1.5191, 3.753999], [1.2429, 4.0049, 4.14914], [4.0049, 4.2811, 3.753999], [-0.276211, 0.0, 5.927354], [3.038211, 2.762, 5.927354], [0.0, 0.0, 0.0], [2.762, 2.762, 0.0], [0.0, 0.0, 3.951569], [2.762, 2.762, 3.951569], [2.762, 0.0, 1.975785], [0.0, 2.762, 1.975785], [2.762, 0.0, 5.927354], [0.0, 2.762, 5.927354]]}, "structure_after_relaxing_A": {"symbols": ["O", "O", "O", "O", "O", "O", "O", "O", "O", "O", "O", "O", "Ti", "Ti", "Ti", "Ti", "Pb", "Pb", "Pb", "Pb"], "cell": [[5.524, 0.0, 0.0], [0.0, 5.524, 0.0], [0.0, -0.000672, 7.927784]], "positions": [[1.275947, 1.485381, 7.925175], [4.037947, 1.275946, 0.002609], [1.486053, 4.247381, 7.925175], [4.248053, 4.037946, 0.002609], [0.004009, -0.000168, 1.981946], [2.757991, 2.761832, 1.981946], [1.486053, 1.27561, 3.966501], [4.248053, 1.485717, 3.961283], [1.275947, 4.03761, 3.966501], [4.037947, 4.247717, 3.961283], [5.519991, -0.000504, 5.945838], [2.766009, 2.761496, 5.945838], [-0.0, -0.0, -0.0], [2.762, 2.762, -0.0], [0.0, -0.000336, 3.963892], [2.762, 2.761664, 3.963892], [2.761705, -0.000168, 1.981946], [0.000295, 2.761832, 1.981946], [2.762295, -0.000504, 5.945838], [-0.000295, 2.761496, 5.945838]]}}, {"material": "KTaO₃", "is_an_ordered_model_of_an_alloy": false, "strains_along_the_cell_vectors_in_the_plane_percent": [-2.11, -2.11], "principal_strains_in_the_plane_percent": [-2.11, -2.11], "strain_along_the_growth_percent": 0.8, "mean_bonds_A": {"Ta–O": 1.972}, "mean_B_O_B_angles_degrees": {"in the plane": 179.8, "across the plane": 180.0}, "electronic_permittivity_r2scan": 4.86, "share_of_exact_exchange": 0.206, "orbitals_of_the_edges_r2scan": {"valence": {"O 2p": 0.999}, "conduction": {"Ta 5d": 1.0}}, "gap_eV": {"r²SCAN": 2.68, "HSE06": 3.64, "dielectric-dependent hybrid": 3.999, "that hybrid with spin–orbit coupling": 3.854}, "structure_before_relaxing_A": {"symbols": ["O", "O", "O", "O", "O", "O", "O", "O", "O", "O", "O", "O", "Ta", "Ta", "Ta", "Ta", "K", "K", "K", "K"], "cell": [[5.524, 0.0, 0.0], [0.0, 5.524, 0.0], [0.0, 0.0, 8.082705]], "positions": [[1.2429, 1.5191, -0.202078], [4.0049, 1.2429, 0.202078], [1.5191, 4.2811, -0.202078], [4.2811, 4.0049, 0.202078], [0.276186, 0.0, 2.020676], [2.485814, 2.762, 2.020676], [1.2429, 1.5191, 4.24343], [4.0049, 1.2429, 3.839274], [1.5191, 4.2811, 4.24343], [4.2811, 4.0049, 3.839274], [-0.276186, 0.0, 6.062029], [3.038186, 2.762, 6.062029], [0.0, 0.0, 0.0], [2.762, 2.762, 0.0], [0.0, 0.0, 4.041352], [2.762, 2.762, 4.041352], [2.762, 0.0, 2.020676], [0.0, 2.762, 2.020676], [2.762, 0.0, 6.062029], [0.0, 2.762, 6.062029]]}, "structure_after_relaxing_A": {"symbols": ["O", "O", "O", "O", "O", "O", "O", "O", "O", "O", "O", "O", "Ta", "Ta", "Ta", "Ta", "K", "K", "K", "K"], "cell": [[5.524, 0.0, 0.0], [0.0, 5.524, 0.0], [0.0, 0.0, 8.043456]], "positions": [[1.378832, 1.383162, 8.042561], [4.140832, 1.378838, 0.000896], [1.383168, 4.145162, 8.042561], [4.145168, 4.140838, 0.000896], [0.00083, 0.000186, 2.010864], [2.76117, 2.762186, 2.010864], [1.378832, 1.383162, 4.022624], [4.140832, 1.378838, 4.020832], [1.383168, 4.145162, 4.022624], [4.145168, 4.140838, 4.020832], [5.52317, -0.000186, 6.032592], [2.76283, 2.761814, 6.032592], [0.0, 0.0, -0.0], [2.762, 2.762, -0.0], [0.0, 0.0, 4.021728], [2.762, 2.762, 4.021728], [2.761977, -3e-06, 2.010864], [2.3e-05, 2.761997, 2.010864], [2.762023, 3e-06, 6.032592], [-2.3e-05, 2.762003, 6.032592]]}}], "superlattice": {"thicknesses_A": {"KTaO₃": 22.1, "PbTiO₃": 25.8}, "atoms_held": [1, 3, 6, 8, 11, 14, 17, 20, 23, 26, 29, 31, 34, 36, 39, 42, 45, 48, 51, 53, 56, 59, 63, 66, 70, 73, 76, 79, 82, 85, 89, 92, 95, 98, 102, 105, 108, 111, 115, 118], "structure_before_relaxing_A": {"symbols": ["O", "O", "O", "O", "O", "O", "O", "O", "O", "O", "O", "O", "O", "O", "O", "O", "O", "O", "O", "O", "O", "O", "O", "O", "O", "O", "O", "O", "O", "O", "O", "O", "O", "Ta", "Ta", "Ta", "Ta", "Ta", "Ta", "Ta", "Ta", "Ta", "Ta", "Ta", "K", "K", "K", "K", "K", "K", "K", "K", "K", "K", "K", "O", "O", "O", "O", "O", "O", "O", "O", "O", "O", "O", "O", "O", "O", "O", "O", "O", "O", "O", "O", "O", "O", "O", "O", "O", "O", "O", "O", "O", "O", "O", "O", "O", "O", "O", "O", "O", "O", "O", "Ti", "Ti", "Ti", "Ti", "Ti", "Ti", "Ti", "Ti", "Ti", "Ti", "Ti", "Ti", "Ti", "Pb", "Pb", "Pb", "Pb", "Pb", "Pb", "Pb", "Pb", "Pb", "Pb", "Pb", "Pb", "Pb"], "cell": [[5.524, 0.0, 0.0], [0.0, 5.524, 0.0], [0.0, -0.002184, 47.884802]], "positions": [[1.378832, 1.380978, 47.883907], [1.378832, 1.383162, 8.042561], [1.378832, 1.383162, 16.086017], [4.140832, 1.378838, 8.044352], [4.140832, 1.378838, 16.087808], [1.383168, 4.142978, 47.883907], [1.383168, 4.145162, 8.042561], [1.383168, 4.145162, 16.086017], [4.145168, 4.140838, 8.044352], [4.145168, 4.140838, 16.087808], [0.00083, 0.000186, 2.010864], [0.00083, 0.000186, 10.05432], [0.00083, 0.000186, 18.097776], [2.76117, 2.762186, 2.010864], [2.76117, 2.762186, 10.05432], [2.76117, 2.762186, 18.097776], [1.378832, 1.383162, 4.022624], [1.378832, 1.383162, 12.06608], [1.378832, 1.383162, 20.109536], [4.140832, 1.378838, 4.020832], [4.140832, 1.378838, 12.064288], [4.140832, 1.378838, 20.107744], [1.383168, 4.145162, 4.022624], [1.383168, 4.145162, 12.06608], [1.383168, 4.145162, 20.109536], [4.145168, 4.140838, 4.020832], [4.145168, 4.140838, 12.064288], [4.145168, 4.140838, 20.107744], [5.52317, -0.000186, 6.032592], [5.52317, -0.000186, 14.076048], [2.76283, 2.761814, 6.032592], [2.76283, 2.761814, 14.076048], [2.76283, 2.761814, 22.119504], [0.0, 0.0, -0.0], [0.0, 0.0, 8.043456], [0.0, 0.0, 16.086912], [2.762, 2.762, 8.043456], [2.762, 2.762, 16.086912], [0.0, 0.0, 4.021728], [0.0, 0.0, 12.065184], [0.0, 0.0, 20.10864], [2.762, 2.762, 4.021728], [2.762, 2.762, 12.065184], [2.762, 2.762, 20.10864], [2.761977, -3e-06, 2.010864], [2.761977, -3e-06, 10.05432], [2.761977, -3e-06, 18.097776], [2.3e-05, 2.761997, 2.010864], [2.3e-05, 2.761997, 10.05432], [2.3e-05, 2.761997, 18.097776], [2.762023, 3e-06, 6.032592], [2.762023, 3e-06, 14.076048], [5.523977, 2.762003, 6.032592], [5.523977, 2.762003, 14.076048], [5.523977, 2.762003, 22.119504], [1.275947, 1.485885, 24.098841], [1.275947, 1.485213, 32.026625], [1.275947, 1.484541, 39.954409], [4.037947, 1.275778, 24.104059], [4.037947, 1.275106, 32.031843], [4.037947, 1.274434, 39.959627], [4.037947, 1.275946, 0.002609], [1.486053, 4.247885, 24.098841], [1.486053, 4.247213, 32.026625], [1.486053, 4.246541, 39.954409], [4.248053, 4.037778, 24.104059], [4.248053, 4.037106, 32.031843], [4.248053, 4.036434, 39.959627], [4.248053, 4.037946, 0.002609], [0.004009, -0.000336, 26.083396], [0.004009, -0.001008, 34.01118], [0.004009, -0.00168, 41.938964], [2.757991, 2.761664, 26.083396], [2.757991, 2.760992, 34.01118], [2.757991, 2.76032, 41.938964], [1.486053, 1.275442, 28.067951], [1.486053, 1.27477, 35.995735], [1.486053, 1.274098, 43.923519], [4.248053, 1.485549, 28.062733], [4.248053, 1.484877, 35.990517], [4.248053, 1.484205, 43.918301], [1.275947, 4.037442, 28.067951], [1.275947, 4.03677, 35.995735], [1.275947, 4.036098, 43.923519], [4.037947, 4.247549, 28.062733], [4.037947, 4.246877, 35.990517], [4.037947, 4.246205, 43.918301], [5.519991, 0.0, 22.119504], [5.519991, -0.000672, 30.047288], [5.519991, -0.001344, 37.975072], [5.519991, -0.002016, 45.902856], [2.766009, 2.761328, 30.047288], [2.766009, 2.760656, 37.975072], [2.766009, 2.759984, 45.902856], [0.0, -0.000168, 24.10145], [0.0, -0.00084, 32.029234], [0.0, -0.001512, 39.957018], [2.762, 2.761832, 24.10145], [2.762, 2.76116, 32.029234], [2.762, 2.760488, 39.957018], [2.762, 2.762, 0.0], [0.0, -0.000504, 28.065342], [0.0, -0.001176, 35.993126], [0.0, -0.001848, 43.92091], [2.762, 2.761496, 28.065342], [2.762, 2.760824, 35.993126], [2.762, 2.760152, 43.92091], [2.761705, -0.000336, 26.083396], [2.761705, -0.001008, 34.01118], [2.761705, -0.00168, 41.938964], [0.000295, 2.761664, 26.083396], [0.000295, 2.760992, 34.01118], [0.000295, 2.76032, 41.938964], [2.762295, 0.0, 22.119504], [2.762295, -0.000672, 30.047288], [2.762295, -0.001344, 37.975072], [2.762295, -0.002016, 45.902856], [5.523705, 2.761328, 30.047288], [5.523705, 2.760656, 37.975072], [5.523705, 2.759984, 45.902856]]}, "structure_after_relaxing_A": {"symbols": ["O", "O", "O", "O", "O", "O", "O", "O", "O", "O", "O", "O", "O", "O", "O", "O", "O", "O", "O", "O", "O", "O", "O", "O", "O", "O", "O", "O", "O", "O", "O", "O", "O", "Ta", "Ta", "Ta", "Ta", "Ta", "Ta", "Ta", "Ta", "Ta", "Ta", "Ta", "K", "K", "K", "K", "K", "K", "K", "K", "K", "K", "K", "O", "O", "O", "O", "O", "O", "O", "O", "O", "O", "O", "O", "O", "O", "O", "O", "O", "O", "O", "O", "O", "O", "O", "O", "O", "O", "O", "O", "O", "O", "O", "O", "O", "O", "O", "O", "O", "O", "O", "Ti", "Ti", "Ti", "Ti", "Ti", "Ti", "Ti", "Ti", "Ti", "Ti", "Ti", "Ti", "Ti", "Pb", "Pb", "Pb", "Pb", "Pb", "Pb", "Pb", "Pb", "Pb", "Pb", "Pb", "Pb", "Pb"], "cell": [[5.524, 0.0, 0.0], [0.0, 5.524, 0.0], [0.0, -0.002184, 47.884802]], "positions": [[1.383407, 1.396892, 47.855734], [1.378832, 1.383162, 8.042561], [1.380807, 1.381055, 16.084781], [4.140832, 1.378838, 8.044352], [4.143006, 1.380867, 16.085464], [1.401485, 4.137625, 47.85565], [1.383168, 4.145162, 8.042561], [1.381005, 4.142873, 16.084738], [4.145168, 4.140838, 8.044352], [4.143175, 4.142689, 16.085521], [0.000782, 1.6e-05, 2.020761], [0.00083, 0.000186, 10.05432], [0.000338, -0.000167, 18.094539], [2.762181, 2.76299, 2.017745], [2.76117, 2.762186, 10.05432], [2.76164, 2.761813, 18.094546], [1.380255, 1.380575, 4.024692], [1.378832, 1.383162, 12.06608], [1.385517, 1.376302, 20.106362], [4.144506, 1.380742, 4.024052], [4.140832, 1.378838, 12.064288], [4.141431, 1.379234, 20.105225], [1.380328, 4.144465, 4.025188], [1.383168, 4.145162, 12.06608], [1.3826, 4.144415, 20.105862], [4.14398, 4.144765, 4.024484], [4.145168, 4.140838, 12.064288], [4.138529, 4.147303, 20.105639], [5.52353, 0.000279, 6.034965], [5.52317, -0.000186, 14.076048], [2.76274, 2.762079, 6.033709], [2.76283, 2.761814, 14.076048], [2.762522, 2.761811, 22.102728], [0.00043, 0.003884, 0.050502], [0.0, -0.0, 8.043456], [-1.4e-05, -0.00012, 16.089334], [2.762, 2.762, 8.043456], [2.762046, 2.761878, 16.089322], [0.000348, 0.000192, 4.043863], [0.0, 0.0, 12.065184], [3.4e-05, -0.000172, 20.112688], [2.762467, 2.762257, 4.01743], [2.762, 2.762, 12.065184], [2.762074, 2.761822, 20.112714], [2.762552, 0.001073, 1.9929], [2.761977, -3e-06, 10.05432], [2.762035, -0.000173, 18.094324], [0.000753, 2.762784, 1.992898], [2.3e-05, 2.761997, 10.05432], [8e-06, 2.761833, 18.095369], [2.762149, -2.5e-05, 6.035252], [2.762023, 3e-06, 14.076048], [5.524253, 2.762035, 6.03522], [5.523977, 2.762003, 14.076048], [5.524018, 2.76181, 22.179355], [1.387569, 1.374192, 24.11778], [1.275947, 1.485213, 32.026625], [1.265758, 1.488768, 39.951026], [4.10905, 1.346738, 24.115848], [4.037947, 1.275106, 32.031843], [4.033968, 1.264291, 39.955387], [4.121555, 1.378765, -0.028314], [1.415143, 4.176863, 24.114398], [1.486053, 4.247213, 32.026625], [1.490178, 4.257019, 39.951449], [4.136476, 4.149303, 24.119306], [4.248053, 4.037106, 32.031843], [4.258444, 4.032534, 39.955899], [4.144456, 4.119077, -0.028488], [0.001667, -0.000305, 26.088921], [0.004009, -0.001008, 34.01118], [0.003281, -0.001691, 41.937741], [2.760273, 2.761551, 26.088835], [2.757991, 2.760992, 34.01118], [2.759372, 2.758936, 41.917827], [1.482574, 1.279044, 28.071441], [1.486053, 1.27477, 35.995735], [1.483053, 1.269799, 43.915542], [4.248714, 1.486173, 28.061576], [4.248053, 1.484877, 35.990517], [4.24903, 1.476743, 43.913618], [1.275628, 4.03715, 28.064744], [1.275947, 4.03677, 35.995735], [1.274574, 4.037664, 43.914704], [4.041516, 4.244131, 28.068174], [4.037947, 4.246877, 35.990517], [4.043931, 4.24435, 43.912845], [5.523252, -0.000225, 22.102751], [5.520894, -0.000698, 30.047992], [5.519991, -0.001344, 37.975072], [5.524847, -0.005957, 45.900663], [2.765151, 2.7613, 30.0477], [2.766009, 2.760656, 37.975072], [2.763573, 2.754901, 45.871295], [0.000191, -0.000207, 24.112901], [0.0, -0.00084, 32.029234], [-0.000106, -0.00193, 39.935202], [2.761919, 2.761784, 24.113012], [2.762, 2.76116, 32.029234], [2.761783, 2.759925, 39.980485], [2.762592, 2.767819, 0.10852], [-3.2e-05, -0.000514, 28.06873], [0.0, -0.001176, 35.993126], [-0.000476, 0.003405, 43.875551], [2.762244, 2.761485, 28.068879], [2.762, 2.760824, 35.993126], [2.760842, 2.766257, 43.972745], [2.761993, -0.00033, 26.098947], [2.761705, -0.001008, 34.01118], [2.761343, 0.000173, 41.925302], [0.000181, 2.761655, 26.082249], [0.000295, 2.760992, 34.01118], [-0.000438, 2.762143, 41.925251], [2.762235, -0.000252, 22.337603], [2.762171, -0.000558, 30.056189], [2.762295, -0.001344, 37.975072], [2.760907, 0.01257, 45.863598], [5.523876, 2.761443, 30.048399], [5.523705, 2.760656, 37.975072], [5.522968, 2.769889, 45.863622]]}}, "run_times": ["r²SCAN relaxation of a strained layer in the DFT code, 4 runs (20 atoms): 23 to 89 s each on 16 vCPUs (AMD EPYC).", "r²SCAN bands and permittivity of a strained layer in the DFT code, 2 runs (20 atoms): 101 to 157 s each on 16 vCPUs (Intel Xeon).", "r²SCAN, HSE06, dielectric-dependent hybrid and spin–orbit levels of a strained layer in the DFT code, 2 runs (20 atoms): 142 to 190 s each on 16 vCPUs (AMD EPYC, Intel Xeon).", "r²SCAN relaxation of the superlattice (120 atoms): 542 s on 16 vCPUs (Intel Xeon)."]}